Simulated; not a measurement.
{"formula": "CoMnO3", "space_group": "R-3", "property": "magnetic ordering temperature, exchange couplings and magnons", "method": {"name": "r²SCAN linear response, with a classical Monte Carlo", "program": "The DFT code and UppASD 6.0.2"}, "notes": ["The spins are turned slightly, with all the electrons free to relax, and the energy is mapped on E = −Σ J e·e over pairs of unit vectors, so a positive J favours parallel spins.", "The response leaves out the U with which the crystal was relaxed.", "The Curie–Weiss temperature is much rougher than an ordering temperature, and can have the wrong sign where couplings compete.", "A coupling's neighbours are the number of such pairs that an atom of its first site has, on average.", "With the same couplings, quantum spins S would have mean-field and Curie–Weiss temperatures (S + 1)/S times as large as these classical ones.", "The remaining notes are on the crystal's structure and ground state.", "In our tests on oxides, the gap in r²SCAN with a U missed measured ones by 0.5 eV on average, and was about as often too wide as too narrow.", "r²SCAN+U can choose the wrong magnetic order, or give one to a crystal that really has none."], "values": {"curie_temperature_K": 351, "mean_field_temperature_K": 444, "curie_weiss_temperature_K": -260, "model_keeps_the_order": true, "magnon_bandwidth_meV": 104, "mean_spins_with_what_they_induce_μB": {"Co": 2.89, "Mn": 2.89}, "chief_couplings": [{"pair": "Co–Mn", "distance_Å": 2.79, "neighbours": 1, "spins": "opposed", "J_meV": -0.9}, {"pair": "Co–Mn", "distance_Å": 3.37, "neighbours": 3, "spins": "opposed", "J_meV": -15.9}, {"pair": "Co–Mn", "distance_Å": 3.5, "neighbours": 3, "spins": "opposed", "J_meV": -10.4}, {"pair": "Co–Mn", "distance_Å": 3.83, "neighbours": 3, "spins": "opposed", "J_meV": -3.7}, {"pair": "Mn–Mn", "distance_Å": 2.86, "neighbours": 3, "spins": "parallel", "J_meV": 4.6}, {"pair": "Mn–Mn", "distance_Å": 4.94, "neighbours": 6, "spins": "parallel", "J_meV": 0.47}, {"pair": "Co–Co", "distance_Å": 2.95, "neighbours": 3, "spins": "parallel", "J_meV": 8.5}, {"pair": "Co–Co", "distance_Å": 3.82, "neighbours": 1, "spins": "parallel", "J_meV": 1.1}, {"pair": "Co–Co", "distance_Å": 6.25, "neighbours": 3, "spins": "parallel", "J_meV": 1.4}, {"pair": "Co–Co", "distance_Å": 6.25, "neighbours": 3, "spins": "parallel", "J_meV": 0.0}]}, "structure": {"cell": {"a": 4.942, "c": 13.745}, "sites": [["Co", "6c", 0, 0, 0.139], ["Mn", "6c", 0, 0, 0.3421], ["O", "18f", 0.0167, 0.3729, 0.9229]], "relaxed_in": "r²SCAN+U (U = 2.3 eV on Co and 1.7 eV on Mn)", "starting_structure": "a calculated one from the Materials Project"}, "measured": ["The measured magnetic order is ferrimagnetic (quoted by Mathieu et al., arXiv:1210.4368, 2012).", "The measured Curie temperature is 391 K (quoted by Koizumi et al., Physical Review B, 2019).", "A real order can be non-collinear, or repeat over a longer distance than any of the few arrangements that are calculated."], "ground_state": {"method": "r²SCAN+U", "program": "dft", "energy_above_hull_meV_per_atom": 0, "magnetic_order": "ferrimagnetic"}, "notes_on_the_results": {"notes": ["In this calculation it is an insulator.", "All of one atom's couplings add up to: Co +120, Mn +110 meV. In such a sum each counts as positive where it favours this order. The model fades them out between 7 and 14 Å, and each sum is of the faded ones, though the chief couplings are given whole. In the model, parallel spins lie 91 meV per spin above this order, with the structure held.", "In the model this order is stable against every small turn, so no spiral, canting or other order lies lower.", "The magnons are from linear spin-wave theory without anisotropy, and long waves travel at 22 km/s in the fastest direction and 17 in the slowest.", "The response is on a k-mesh of 343 points, with a smearing of 0.05 eV.", "For Cr, Mn, Fe and Ni, r²SCAN's couplings are usually too strong (judging by Alaei et al., arXiv:2504.15764). Classical spins order too low, which partly hides that in the temperature."]}, "run_times": {"this_property": ["r²SCAN single point (10 atoms, 196 k-points, spin-polarised, light settings): 7 s on 4 vCPUs (AMD EPYC).", "r²SCAN single point with exchange couplings (10 atoms, 7×7×7 k-mesh, spin-polarised): 2.6 min on 16 vCPUs (Intel Xeon).", "UppASD, classical Heisenberg Monte Carlo temperature scan with the model's ground state and spin waves (4 spins and 970 couplings per cell, supercells of some thousands of spins): 4.2 min on 2 vCPUs (AMD EPYC).", "Together these used 50 vCPU-minutes."]}}